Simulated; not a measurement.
{"formula": "CaAl5", "space_group": "P6/mmm", "property": "relaxed structure and formation energy", "method": {"name": "r²SCAN", "program": "dft", "known_error": "On alloys and other crystals with few anions or none in our tests, it missed measured formation enthalpies by 0.05 eV per atom and volumes by 1.5% on average. Its competing phases and elements may have used any of our builds. Put on one zero, their energies agreed within 0.13 meV per atom in nine of ten, but about one magnetic run in fifty ended in another state."}, "notes": ["A learned potential took the relaxation's first steps, and DFT finished it. No distortion of lower symmetry was looked for, except any that an order of spins or orbitals brings, so the crystal may be unstable against one.", "The hull is built from a list of measured and predicted phases of these elements, in the same method. Most of those were relaxed by a learned potential and then loosely by DFT, which in a few left the potential's cell as it was.", "The states at the Fermi level are averaged over about 0.1 eV.", "A label such as Al1 counts that element's sites, in the structure's order.", "The formation energy is relative to fcc Ca and fcc Al.", "Our list of phases has no other structure of this formula, so none was compared."], "values": {"formation_energy_eV_per_atom": -0.141, "energy_above_hull_meV_per_atom": 41, "cohesive_energy_eV_per_atom": 3.48, "band_gap_eV": 0.0, "states_at_fermi_level_per_eV_per_atom": 0.36, "unenhanced_sommerfeld_coefficient_mJ_per_K2_per_mol_of_atoms": 0.86, "density_g_per_cm3": 2.46, "volume_Å3_per_atom": 19.69, "magnetic_order": "none", "dimensions_of_bonding": 3, "is_polar": false, "nearest_neighbours_Å": {"Al–Al": 2.71, "Ca–Al": 3.23}, "neighbours": {"Ca": "18 Al (6 at 3.23 and 12 at 3.55 Å)", "Al1": "9 Al (6 at 2.71 and 3 at 3.23 Å) and 3 Ca at 3.23 Å", "Al2": "8 Al (4 at 2.71 and 4 at 2.80 Å) and 4 Ca at 3.55 Å [icosahedron]"}, "lowest_mixture_of_other_formulas": [{"formula": "CaAl2", "space_group": "Fd-3m", "share_of_atoms": 0.5, "formation_energy_eV_per_atom": -0.363, "structure_is_from": "the Materials Project"}, {"formula": "Al", "share_of_atoms": 0.5}], "energy_above_that_mixture_meV_per_atom": 41}, "structure": {"cell": {"a": 5.595, "c": 4.358}, "sites": [["Ca", "1a", 0, 0, 0], ["Al", "2c", "1/3", "2/3", 0], ["Al", "3g", 0.5, 0, 0.5]], "relaxed_in": "r²SCAN", "before_relaxation": {"source": "a calculated one from the Open Quantum Materials Database", "space_group": "P6/mmm", "cell": {"a": 5.619, "c": 4.405}, "sites": [["Ca", "1a", 0, 0, 0], ["Al", "2c", "1/3", "2/3", 0], ["Al", "3g", 0.5, 0, 0.5]]}}, "notes_on_the_results": {"notes": ["The relaxed crystal is itself among the listed phases, one from OQMD.", "No moments survive from a start with parallel spins."]}, "run_times": {"relaxation_and_ground_state": ["The learned potential PET-MAD, first guess at the structure, which DFT may not use (6 atoms): 15 s on 4 vCPUs (AMD EPYC).", "r²SCAN single point, 4 runs (6 atoms): from 6 s (392 k-points, light settings) to 13 s (891 k-points) on 4 vCPUs, summing to 35 s.", "r²SCAN relaxation (6 atoms, 441 k-points, 5 steps): 11 s on 4 vCPUs (AMD EPYC).", "r²SCAN relaxation (6 atoms, 891 k-points, 5 steps): 7 s on 16 vCPUs (AMD EPYC).", "r²SCAN single point with band energies (6 atoms, 441 k-points, bands at 166 k-points): 11 s on 4 vCPUs (Intel Xeon).", "Together these used 6.7 vCPU-minutes."]}}